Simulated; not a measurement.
{"formula": "NiVSe4", "space_group": "Cm", "property": "magnetic ground state among collinear orders", "method": {"name": "r²SCAN+rVV10", "program": "dft", "known_error": "On metals of V to Ni other than oxides and halides in our tests, it told rightly whether a magnet has a net moment or is an antiferromagnet in 82 of 96, made strong magnets' net moments 14% too large on average, and gave moments to 13 of 22 that have no magnetic order. Its competing phases and elements may have used any of our builds. Put on one zero, their energies agreed within 0.13 meV per atom in nine of ten, but about one magnetic run in fifty ended in another state."}, "notes": ["The moments are spins alone, and a site's is that within a sphere whose radius is about 0.4 of its atom's shortest bond.", "A label such as Se1 counts that element's sites, in the structure's order.", "The polarisation is averaged over about 0.1 eV.", "Moments that are too large can reverse the polarisation's sign, as they do in iron.", "In our tests, without rVV10, r²SCAN made most magnetic metals' net moments too large, a few by over half. A weak moment can be several times too large, and even a large one may not be real.", "Without a U, r²SCAN+rVV10 can turn an insulating sulfide or selenide with moments into a metal, as r²SCAN did GaV₄S₈ in our tests, though most such metals had no gap in HSE06 either."], "caution": "Some of these results are doubtful; see the notes after them.", "structure": {"cell": {"a": 12.825, "b": 3.441, "c": 6.088, "beta": 117.91}, "sites": [["Ni", "2a", 0, 0, 0], ["V", "2a", 0.4947, 0, 0.5156], ["Se", "2a", 0.1163, 0, 0.4455], ["Se", "2a", 0.3822, 0, 0.0459], ["Se", "2a", 0.6232, 0, 0.9681], ["Se", "2a", 0.8665, 0, 0.5528]], "relaxed_in": "r²SCAN+rVV10", "starting_structure": "a calculated one from the Alexandria database"}, "values": {"magnetic_order": "ferromagnetic", "kind_of_order_is_decided_in_this_method": false, "net_moment_μB_per_formula_unit": 1.29, "magnetisation_T": 0.13, "site_moments_μB": {"Ni": 0.34, "V": 1.27, "Se1": -0.12, "Se2": -0.06, "Se3": -0.08, "Se4": -0.12}, "spin_polarisation_at_fermi_level_percent": 47, "list_of_orders": [{"order": "parallel spins", "energy_meV_per_magnetic_atom": 0}, {"order": "spins opposed in none of the V–V pairs at 3.44 Å, none at 6.09 Å and all at 6.64 Å", "energy_meV_per_magnetic_atom": 1.8}, {"order": "spins opposed in none of the V–V pairs at 3.44 Å, all at 6.09 Å and none at 6.64 Å", "energy_meV_per_magnetic_atom": 63}, {"order": "spins opposed in none of the V–V pairs at 3.44 Å, all at 6.09 Å and all at 6.64 Å", "energy_meV_per_magnetic_atom": 67}, {"order": "spins opposed in all of the V–V pairs at 3.44 Å, all at 6.09 Å and half at 6.64 Å", "energy_meV_per_magnetic_atom": 102}]}, "ground_state": {"method": "r²SCAN+rVV10", "program": "dft", "energy_above_hull_meV_per_atom": 62}, "notes_on_the_results": {"notes": ["By their coarse meshes of k-points, the list's energies can be several meV off.", "The crystal's relaxation moved far from the starting structure.", "The magnetic order is undecided, since the lowest states are too close to rank with confidence. One of them has opposed spins and no net moment, and the values are for another.", "No state is clearly lower than this one, of those found from 18 collinear starts. The list's distances and energies, per V, are from rougher runs with fewer k-points, on the structure relaxed from parallel spins. With the two compared states relaxed and with the full k-points, the best other state lies 0.4 meV per V lower. That is so slight that parallel spins are shown by convention. The list leaves out further states, from +117 up."]}}